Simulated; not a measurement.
{"formula": "Zr2O3", "space_group": "Pnma", "property": "relaxed structure and formation energy", "method": {"name": "r²SCAN", "program": "dft", "known_error": "On oxides and halides in our tests, it missed measured formation enthalpies by 0.07 eV per atom and volumes by 1% on average. Its competing phases and elements may have used one too. Put on one zero, their energies agreed within 0.13 meV per atom in nine of ten, but about one magnetic run in fifty ended in another state."}, "notes": ["A learned potential took the relaxation's first steps, and DFT finished it. No distortion of lower symmetry was looked for, except any that an order of spins or orbitals brings, so the crystal may be unstable against one.", "The hull is built from a list of measured and predicted phases of these elements, in the same method. Most of those were relaxed by a learned potential and then loosely by DFT, which in a few left the potential's cell as it was.", "In our tests the cohesive energies of 22 transition metals missed by 0.4 eV per atom on average, and a compound carries its elements' errors in proportion.", "A label such as Zr1 counts that element's sites, in the structure's order.", "The formation energy is relative to ω-Zr (lower in r²SCAN than its usual form) and O₂ molecules.", "Our list of phases has no other structure of this formula, so none was compared."], "caution": "Some of these results are doubtful; see the notes after them.", "values": {"formation_energy_eV_per_atom": -3.359, "energy_above_hull_meV_per_atom": 49, "cohesive_energy_eV_per_atom": 7.34, "band_gap_eV": 0.32, "gap_is_direct": false, "least_direct_gap_eV": 0.49, "density_g_per_cm3": 6.86, "volume_Å3_per_atom": 11.16, "magnetic_order": "none", "dimensions_of_bonding": 3, "is_polar": false, "nearest_neighbours_Å": {"Zr–O": 2.14}, "neighbours": {"Zr1": "7 O (2 at 2.22, 1 at 2.23 and 4 at 2.31 Å) and 4 Zr (2 at 3.06 and 2 at 3.11 Å)", "Zr2": "7 O at 2.14 to 2.29 Å [1 more O at 3.00 Å]", "O1": "5 Zr (1 at 2.22, 2 at 2.23 and 2 at 2.31 Å)", "O2": "4 Zr (2 at 2.14, 1 at 2.22 and 1 at 2.23 Å)", "O3": "5 Zr (2 at 2.27, 1 at 2.29 and 2 at 2.31 Å)"}, "lowest_mixture_of_other_formulas": [{"formula": "ZrO2", "space_group": "P2_1/c", "share_of_atoms": 0.6, "formation_energy_eV_per_atom": -3.742, "structure_is_from": "the Materials Project"}, {"formula": "ZrO", "space_group": "P-62m", "share_of_atoms": 0.4, "formation_energy_eV_per_atom": -2.905, "structure_is_by_analogy": true}], "energy_above_that_mixture_meV_per_atom": 49}, "structure": {"cell": {"a": 8.327, "b": 3.063, "c": 8.753}, "sites": [["Zr", "4c", 0.0284, 0.25, 0.1834], ["Zr", "4c", 0.195, 0.25, 0.521], ["O", "4c", 0.1265, 0.25, 0.9481], ["O", "4c", 0.296, 0.25, 0.192], ["O", "4c", 0.4412, 0.25, 0.8795]], "relaxed_in": "r²SCAN", "before_relaxation": {"source": "a guess, made by putting other elements into another crystal's structure, and relaxing or resizing it with learned potentials", "space_group": "Pnma", "cell": {"a": 8.325, "b": 3.054, "c": 8.716}, "sites": [["Zr", "4c", 0.0251, 0.25, 0.1827], ["Zr", "4c", 0.193, 0.25, 0.5182], ["O", "4c", 0.1269, 0.25, 0.947], ["O", "4c", 0.2919, 0.25, 0.1937], ["O", "4c", 0.4448, 0.25, 0.8769]]}}, "notes_on_the_results": {"notes": ["With a gap as narrow as this crystal's, r²SCAN can put the wrong valley lowest, as it does in Ge.", "Through its 7 O, Zr1 shares edges with 10 Zr, and corners with 6 Zr. Through its 7 O, Zr2 shares faces with 2 Zr, edges with 8 Zr, and corners with 4 Zr.", "The relaxed crystal is itself among the listed phases, one built by analogy with a form of Ti₂O₃.", "No lower state came from starting with parallel or opposed spins.", "The band gap is indirect, from a point near k = (0, 0.31, 0) to a point near k = (0, 0.22, 0). At their nearest, the two edges' k-points lie 0.18 Å⁻¹ apart. The least direct gap lies at a point near k = (0, 0.25, 0). Here k is in the reciprocal axes of the conventional cell.", "In r²SCAN, a gap as narrow as this crystal's is often half the real one, or less."]}, "run_times": {"relaxation_and_ground_state": ["The learned potential PET-MAD, first guess at the structure, which DFT may not use (20 atoms): 31 s on 4 vCPUs (AMD EPYC).", "r²SCAN single point, 5 runs (20 atoms): from 10 s (90 k-points, light settings) to 33 s (192 k-points) on 4 vCPUs (AMD EPYC), summing to 1.8 min.", "r²SCAN relaxation (20 atoms, 90 k-points, 7 steps): 10 s on 16 vCPUs (AMD EPYC).", "r²SCAN single point with band energies (20 atoms, 96 k-points, bands at 134 k-points): 13 s on 16 vCPUs (AMD EPYC).", "r²SCAN single point with band energies (20 atoms, 96 k-points, bands at 15 k-points): 16 s on 4 vCPUs (AMD EPYC).", "Together these used 16 vCPU-minutes."]}}